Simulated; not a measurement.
{"step": "Si–H + H in a bond of the channel → bare Si + H₂, in a cell of charge +1", "site": "a dangling bond on Si, backed by two O and one Si", "place": "1.4 Å into the amorphous SiO₂ from interface 1, Si(110) under SiO₂", "stack": "SiO₂ on Si(110)", "series": ["H that takes the H off one passivated site (at H123, a dangling bond on Si, backed by two O and one Si) in a stack of SiO₂ on Si(110), by that H", "X–H + H in a bond of the channel → bare X + H₂, in a cell of charge +1 (X is the site's own atom), at the dangling bond that H123 leaves in a stack of SiO₂ on Si(110), and in stacks of the same bonding, by the channel's share of Ge"], "model": "The clean cell has 231 atoms and is 10.9 × 11.5 Å in the plane. It repeats 19 Å of Si and 12 Å of amorphous SiO₂, with no vacuum. In the plane the Si has r²SCAN's lattice constant (a = 5.444 Å). The film is one small, fully bonded network of about 2.3 g/cm³, which stands in for the glass. The channel's atoms with one, two and three bonds to O number 10, 1 and 0 at interface 1, and 10, 0 and 0 at interface 2. The cell is one of 48 networks that were annealed by switching bonds under a model of springs, with six H atoms on chosen sorts of site. The learned potential PET-MAD relaxed the lowest, and r²SCAN chose among eight for a low energy, a clean gap, a small field in the channel and a usual density. The cell was aged until 47 anneals and pushes with PET-MAD proposed nothing that r²SCAN put 0.01 eV lower. r²SCAN then relaxed its atoms and its period. A real interface has many local structures, and this is only one.", "method": "Plane-wave PAW DFT in our DFT code, with waves that fade out about a cutoff of 510 eV and end at 561, the one k-point (¼, ¼, ¼) and 0.01 eV of Gaussian smearing. A model of springs sketched routes for this step, with its possible partners and the sides from which they meet. A learned potential followed those, and proposed 2 routes. The meta-GGA r²SCAN took a single point at each one's top, and relaxed the ends of each, with all atoms free in a fixed lattice. It ran a climbing-image nudged elastic band of five inner images on 2 of them, and the one with about the lowest top is given, with a preference for the named bonds and for low ends. The screened hybrid HSE06 then relaxed that route's ends and band again. The values in the double range-separated hybrid HISS are single points on HSE06's structures. A charge's periodic images are removed by this study's own solution of Komsa and Pasquarello's model for layered dielectrics. A band edge is the bulk's in the same functional, lined up by the potential in its layer. Every functional's start, top and end were solved with a search for lower electronic states. This is one step at one site of one model, and another mechanism can be lower. The energies have no vibrations, tunnelling or temperature.", "known_errors": "Against 10 measured activation energies of H₂'s reaction with dangling bonds and of the H's loss, with zero-point terms, HSE06 was 0.35 eV off on average (16% of their size). That missed our marks, but beat predicting no change between like cases. The others' mean misses were: HISS 0.36 eV (17%), r²SCAN 0.39 eV (18%). At the Si and Ge of a channel, its barriers counted from H₂ in the gas were on average 0.33 eV too low (21%), and its energies to free an H atom 0.48 eV too high (18%). Some of the measured barriers count from H₂ dissolved in the oxide, which could move that first error by 0.1 eV (6%) either way. Those are all in Si, SiGe, SiC or SiO₂, and no other material's, passivant's or step's energy was checked. This stack's HSE06 barrier for holes from Si into amorphous SiO₂, as a mean over its interfaces, is 0.91 eV (20%) under the median of 4 laboratories' measurements. This stack's HSE06 barrier for electrons from the valence edge of Si into amorphous SiO₂, as a mean over its interfaces, is 0.33 eV (8%) under the median of 2 laboratories' measurements. In 162 cases drawn at random, a wider search from another seed found a top over 0.1 eV lower in r²SCAN for 11, by up to 1.05 eV (65% of its barrier). In 124 cases, VASP's r²SCAN barrier on the same structures differed by 0.01 eV on average (0.9%). A site alone was relaxed once from the clean stack's structure, with no search for lower forms. ", "conventions": "The reaction energy is the end's less the start's. Each is this route's own local minimum, with the reactants or the products side by side, and their lowest form can lie well under it. Atoms keep their numbers in the clean stack, but for added ones and the site's own H, which follow those, and z runs across the layers. Each near atom is given in one periodic image, so a bond may cross the cell's edge. An IAO charge is an atom's charge in our DFT code's intrinsic atomic orbitals. This thin cell's gap is wider than the bulk's, so it can hold a carrier on atoms that it would leave in a thick layer.", "bonds_in_HSE06": {"broken": ["Si113–H233", "Si117–H233", "Si122–H232"], "formed": ["Si113–Si117", "H232–H233"]}, "barrier_eV": {"HSE06": 1.45, "HISS": 1.64, "r²SCAN": 1.41}, "reverse_barrier_eV": {"HSE06": 1.24, "HISS": 1.38, "r²SCAN": 1.17}, "reaction_energy_eV": {"HSE06": 0.22, "HISS": 0.26, "r²SCAN": 0.24}, "eV over the neutral dangling bond alone, H₂ in the gas and a hole at the valence edge of Si": {"start": {"HSE06": -0.87, "HISS": -1.12, "r²SCAN": -0.61}, "top": {"HSE06": 0.58, "HISS": 0.52, "r²SCAN": 0.8}, "end": {"HSE06": -0.66, "HISS": -0.86, "r²SCAN": -0.36}}, "agreement_of_the_functionals": {"spread_of_the_barrier": "0.23 eV, or 16% of HSE06's barrier", "all_give_the_reaction_energy_one_sign": true}, "paths": {"HSE06": {"distance_along_it_angstrom": [0.0, 1.7, 3.12, 4.14, 5.23, 6.27, 7.34], "uncorrected_energy_eV": [0.0, 1.44, 0.26, 0.18, 0.18, 0.18, 0.17], "lengths_angstrom": {"Si113–Si117": [2.86, 2.55, 2.37, 2.36, 2.36, 2.36, 2.36], "Si113–H233": [1.58, 1.87, 2.81, 3.12, 3.28, 3.0, 3.34], "Si117–H233": [1.65, 2.01, 3.03, 3.82, 3.61, 3.68, 3.67], "Si122–H232": [1.47, 1.63, 2.13, 2.09, 2.05, 2.08, 2.05], "H232–H233": [3.18, 1.11, 0.76, 0.77, 0.77, 0.77, 0.77]}}, "r²SCAN": {"distance_along_it_angstrom": [0.0, 0.94, 1.79, 2.66, 3.58, 4.22, 5.06], "uncorrected_energy_eV": [0.0, 0.31, 1.39, 0.47, 0.22, 0.26, 0.2], "lengths_angstrom": {"Si113–Si117": [2.87, 2.83, 2.53, 2.4, 2.37, 2.36, 2.36], "Si113–H233": [1.58, 1.62, 1.87, 2.44, 2.89, 2.92, 3.34], "Si117–H233": [1.65, 1.64, 2.05, 2.69, 3.45, 3.4, 3.65], "Si122–H232": [1.47, 1.47, 1.63, 2.13, 2.15, 2.13, 2.08], "H232–H233": [3.16, 2.12, 1.12, 0.76, 0.76, 0.76, 0.76]}}}, "hydrogen's_vibrations_in_r²SCAN": {"moving_atoms_with_all_others_held": ["H232", "H233"], "harmonic_modes_per_cm": {"start": [580, 733, 831, 1031, 1811, 2251], "top": ["1175i", 580, 701, 942, 1177, 1686], "end": [306, 327, 402, 573, 836, 4101]}, "zero_point_energy_to_add_eV": {"barrier": {"H": -0.133, "D": -0.094}, "reverse_barrier": {"H": -0.091, "D": -0.064}, "reaction_energy": {"H": -0.043, "D": -0.03}}}, "rates": {"about": "Estimates as (kT/h) exp(−barrier/kT), with any zero-point term above, and with no entropy or tunnelling. They are for atoms that already lie as at that end, so the supply of a reactant isn't in them. A barrier under 0.15 eV has none, nor has a path with no top between its ends, or an end that is held or that lies over a dip. The isotope ratio is from the harmonic partition functions of the modes above. An error of 0.1 eV is a factor of 18 at 125 °C, and of 6 at 400 °C.", "forward at 125 °C": {"log10_per_second": {"HSE06": -3.8, "HISS": -6.2, "r²SCAN": -3.2}, "spread_in_decades": 3.0, "rate_over_that_with_D_for_every_moving_H": 3.2}, "forward at 400 °C": {"log10_per_second": {"HSE06": 3.3, "HISS": 1.9, "r²SCAN": 3.6}, "spread_in_decades": 1.7, "rate_over_that_with_D_for_every_moving_H": 2.1}, "reverse at 125 °C": {"log10_per_second": {"HSE06": -1.6, "HISS": -3.4, "r²SCAN": -0.7}, "spread_in_decades": 2.7, "rate_over_that_with_D_for_every_moving_H": 3.4}, "reverse at 400 °C": {"log10_per_second": {"HSE06": 4.5, "HISS": 3.5, "r²SCAN": 5.1}, "spread_in_decades": 1.6, "rate_over_that_with_D_for_every_moving_H": 2.5}}, "electrons_in_HSE06": {"gap of Si, eV": 1.13, "start": {"iao_charges": {"H232": -0.14, "H233": -0.07, "Si122": 1.24, "Si113": -0.01, "Si117": 0.7}}, "top": {"iao_charges": {"H232": -0.08, "H233": 0.12, "Si122": 1.28, "Si113": -0.14, "Si117": 0.56}, "localised orbitals over the valence edge of Si": [{"eV": 0.97, "spin": "both", "filling": 0.0, "largest_shares": {"H233": 0.14, "Si113": 0.12, "Si117": 0.1, "H232": 0.08}}]}, "end": {"iao_charges": {"H232": 0.05, "H233": 0.08, "Si122": 1.36, "Si113": -0.19, "Si117": 0.53}}}, "ends_in_HSE06": {"start": [{"atom": "H232", "bonds_angstrom": {"Si122": 1.468}}, {"atom": "H233", "bonds_angstrom": {"Si113": 1.583, "Si117": 1.649}, "bond_angles_degrees": [124.6]}, {"atom": "Si122", "bonds_angstrom": {"H232": 1.468, "O228": 1.611, "O189": 1.615, "Si113": 2.356}, "bond_angles_degrees": [102.8, 105.2, 108.8, 109.6, 114.7, 115.2]}, {"atom": "Si113", "bonds_angstrom": {"H233": 1.583, "Si122": 2.356, "Si105": 2.376, "Si118": 2.379}, "bond_angles_degrees": [84.6, 100.4, 101.5, 109.6, 113.6, 135.2]}, {"atom": "Si117", "bonds_angstrom": {"O205": 1.622, "H233": 1.649, "Si106": 2.301, "Si119": 2.326}, "bond_angles_degrees": [86.4, 100.2, 102.3, 111.7, 126.4, 127.4]}], "end": [{"atom": "H232", "bonds_angstrom": {"H233": 0.766}}, {"atom": "H233", "bonds_angstrom": {"H232": 0.766}}, {"atom": "Si122", "bonds_angstrom": {"O228": 1.581, "O189": 1.591, "Si113": 2.293}, "bond_angles_degrees": [116.9, 119.7, 122.8]}, {"atom": "Si113", "bonds_angstrom": {"Si122": 2.293, "Si117": 2.361, "Si118": 2.376, "Si105": 2.384}, "bond_angles_degrees": [99.7, 101.0, 107.5, 112.4, 115.7, 120.2]}, {"atom": "Si117", "bonds_angstrom": {"O205": 1.651, "Si106": 2.316, "Si119": 2.338, "Si113": 2.361}, "bond_angles_degrees": [99.9, 105.0, 109.0, 109.1, 115.5, 118.8]}]}, "near_atoms_in_HSE06_angstrom": {"start": {"H233": [-0.21, 0.01, -1.45], "H232": [0.09, 0.56, 1.67], "Si113": [1.13, 0.82, -1.22], "Si122": [1.44, 0.58, 1.1], "Si117": [-0.32, -1.63, -1.51], "O205": [-1.16, -1.92, -0.16], "O189": [2.22, -0.76, 1.56], "O193": [-1.13, 2.79, 0.13], "Si118": [-0.27, 2.74, -1.27], "O228": [2.18, 1.95, 1.51], "Si119": [1.42, -3.17, -1.35], "O186": [2.17, -2.99, 0.1], "O202": [-0.52, -1.2, 3.58], "Si137": [-1.78, -3.28, 0.51], "Si106": [-1.71, -1.32, -3.32], "Si157": [3.1, -2.01, 1.01], "O175": [-2.71, -0.15, 2.88], "Si105": [2.52, 0.6, -3.14], "O207": [-3.01, 2.33, 1.86], "Si155": [-2.26, 3.51, 1.04], "Si108": [-3.01, 0.64, -3.01], "Si130": [-1.6, -0.09, 4.08], "Si107": [-1.61, 2.55, -3.17], "O226": [4.27, -1.41, 0.1], "Si154": [2.94, 3.33, 1.14], "O163": [-1.28, 1.5, 4.23], "O161": [-1.1, -4.63, -0.07], "O227": [4.28, 2.91, 0.32], "Si112": [-0.08, -5.0, -1.3]}, "top, those over 0.1 Å from the start": {"H233": [0.0, 0.0, 0.0], "H232": [0.05, 0.32, 1.06], "Si113": [1.08, 0.72, -1.35], "Si122": [1.65, 0.59, 0.87], "Si117": [-0.23, -1.46, -1.37], "O228": [2.08, 1.96, 1.57], "Si106": [-1.61, -1.24, -3.24]}, "end, those over 0.1 Å from the start": {"H233": [0.07, 0.19, 1.83], "H232": [-0.05, 0.89, 1.54], "Si113": [0.94, 0.61, -1.37], "Si122": [1.81, 0.57, 0.75], "Si117": [-0.2, -1.46, -1.43], "O205": [-1.07, -1.83, -0.09], "O193": [-1.11, 2.7, 0.19], "Si106": [-1.63, -1.3, -3.25]}}, "other_routes_in_r²SCAN": ["Its top lies 0.09 eV over the given one's."], "run_times": ["r²SCAN relaxation in our DFT code (231 atoms): 48 s on 16 vCPUs (AMD EPYC).", "r²SCAN single point with a search for lower states in our DFT code, 5 runs (230 to 232 atoms): 91 to 334 s each on 16 vCPUs (AMD EPYC, Intel Xeon).", "sketches of the reaction's routes from a model of springs: 3 s on 2 vCPUs (AMD EPYC).", "searches for saddles and their ends with a learned potential, and not DFT (232 atoms): 24 s on one shared H100.", "r²SCAN single point in our DFT code, 2 runs (232 atoms): 26 to 43 s each on 16 vCPUs (AMD EPYC, Intel Xeon).", "r²SCAN relaxation of a reaction's end in our DFT code, 5 runs (230 to 232 atoms): 75 to 177 s each on 16 vCPUs (Intel Xeon).", "r²SCAN elastic band in our DFT code, 2 runs (232 atoms): 1,495 to 2,203 s each on 16 vCPUs (Intel Xeon).", "HSE06 relaxation in our DFT code (231 atoms): 241 s on 16 vCPUs (AMD EPYC).", "HSE06 single point with a search for lower states in our DFT code (231 atoms): 36 s on one H100.", "HSE06 relaxation of a reaction's end in our DFT code, 3 runs (230 to 232 atoms): 11 to 15 s each on one H200.", "HSE06 elastic band in our DFT code (232 atoms): 105 s on one H200.", "HSE06 single point with a search for lower states in our DFT code, 4 runs (230 to 232 atoms): 27 to 34 s each on one H200.", "HISS single point with a search for lower states in our DFT code, 4 runs (230 to 232 atoms): 42 to 56 s each on one H200.", "HISS single point with a search for lower states in our DFT code (231 atoms): 59 s on one H100.", "r²SCAN displacements of hydrogen in our DFT code, 3 runs (232 atoms): 200 to 524 s each on 16 vCPUs (AMD EPYC, Intel Xeon)."]}